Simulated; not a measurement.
{"material": "amorphous Si₀.₈Al₀.₂O₁.₉ on monolayer WSe₂", "family": "amorphous insulators on monolayer channels", "design": {"channel": "WSe2", "host": "Si", "guest": "Al", "share": 0.2, "nitrogen": 0}, "what": "one periodic stack of amorphous Si₀.₈Al₀.₂O₁.₉ and monolayer WSe₂, with two interfaces", "formula": "Al10W12H8O99Se24Si40", "method": "A stack is periodic, with one perfect trigonal prismatic sheet of 12 formula units between the two faces of a film of the insulator. The film was melted and quenched alone by the learned potential PET-MAD, with every mass set to 25 u, and four hydrogens on each face, which extra anions balance (two H₂O in an oxide). Restraints kept it within 21 Å, the anions apart, and each hydrogen on an anion near its face. That potential, with D3's dispersion, laid the sheet on the film and set the stack's height. Then r²SCAN+rVV10 relaxed its atoms for up to about eight steps at Γ, and r²SCAN at one other k-point lined up the sheet and the film's middle by the potentials at their atoms. The insulator's edges are medians over 6 cells of the glass alone, which PET-MAD quenched and r²SCAN relaxed. They are from PBE0 with 1/ε∞ of exact exchange, in one snapshot of PET-MAD's zero-point and 300 K vibrations. The sheet is cut from the 2H crystal, as r²SCAN+rVV10 relaxes that. Its edges are the free sheet's in HSE06, each moved as spin–orbit coupling moves r²SCAN's. The code is our DFT code, but for the crystal, the spin–orbit shifts and the glass's ε∞, which are VASP's.", "check_against_measurements": {"summary": "This method failed its check, against 20 barriers for holes by photoemission on MoS₂ and WS₂ of one or more layers. A change of insulator was 1.31 eV off (root mean square), where 0.5 was allowed and predicting no change gives 1.28. The values were 1.0 eV off, and the worst, one each of TiO₂ and ZnO, 2.5 eV. Three changes of channel on silica were 0.95 eV off, against 0.57. Six conduction edges by internal photoemission were from 0.4 eV too low to 1.4 eV too high. These figures are from before hydrogen was tethered to the anions in the melt. The channel's gap, which the barrier for electrons subtracts, is unchecked, as are the density, the permittivity and the bonds.", "properties": {}}, "caveats": ["The barriers rest on the dipoles of the film's faces, which the potential and the assumed amount of hydrogen set, and the standard errors leave that out. The potential feels no long-range field, and nothing keeps a film unpolarised. So a stack's barriers are for the film's middle, between faces whose own can differ by 2 eV. An insulator that is grown on a sheet may meet it quite differently, and its screening of the sheet's gap isn't included.", "A stack has a gap if r²SCAN gives it over 0.3 eV at its one k-point. The others are averaged in, and the mean is unsound if they are the majority.", "By our own rule, a cell is partly crystallised if its cations' strongest Bragg peak is over half a perfect crystal's. Glassy ones have 0.15 to 0.4 of it, and some lie between.", "The hybrid's gaps of these glasses can miss those of real films by about 2 eV either way. Silica's is 9.9 eV against a measured 8.9 (Afanas'ev and Stesmans, 2000).", "The quick quench leaves defects in some films, such as molecules of water, or silicon with under four anions."], "against_photoemission": "This very pair wasn't compared. In the check's SiO₂ on multilayer WSe₂, the insulator's conduction edge over the channel's valence edge is 0.41 eV below one group's measured value. This design may miss by another amount.", "this_stack": {"electron_barrier_ev": 1.27, "hole_barrier_ev": 5.945, "r2scan_gap_at_one_k_point_ev": 1.873}, "mean_of_all_stacks": {"electron_barrier_ev": 1.92, "hole_barrier_ev": 5.294, "percent_with_a_gap": 100.0}, "partly_crystallised": false, "strongest_bragg_peak_of_the_cations": 0.222, "closest_pair_across_without_hydrogen": {"atoms": "Se–O", "angstrom": 3.09}, "hydrogens_on_no_anion": 0, "oxygens_with_two_or_more_hydrogens": 0, "silicons_with_under_four_anions": 1, "quench_ps": 13.8, "structure_from_learned_potential": {"lattice_angstrom": [[11.424, 0.0, 0.0], [-5.712, 9.894, 0.0], [0.0, 0.0, 28.476]], "sites_fractional": [["W", 0.1727, 0.6511, 0.0519], ["Se", 0.8404, 0.3186, 0.9934], ["Se", 0.8392, 0.3171, 0.1102], ["W", 0.3389, 0.9837, 0.0519], ["Se", 0.0059, 0.6508, 0.9936], ["Se", 0.0062, 0.6512, 0.1105], ["W", 0.1715, 0.1495, 0.0532], ["Se", 0.8389, 0.8159, 0.9932], ["Se", 0.8395, 0.8185, 0.1104], ["W", 0.3397, 0.4845, 0.0531], ["Se", 0.0081, 0.152, 0.9935], ["Se", 0.0036, 0.1497, 0.1103], ["W", 0.5066, 0.8173, 0.0514], ["Se", 0.1742, 0.4842, 0.994], ["Se", 0.172, 0.4848, 0.1106], ["W", 0.5067, 0.3173, 0.0533], ["Se", 0.1725, 0.9848, 0.9938], ["Se", 0.1726, 0.9828, 0.1108], ["W", 0.673, 0.6507, 0.0523], ["Se", 0.3391, 0.3163, 0.9964], ["Se", 0.3389, 0.3172, 0.1117], ["W", 0.8399, 0.9839, 0.051], ["Se", 0.5055, 0.6488, 0.9938], ["Se", 0.507, 0.6527, 0.1108], ["W", 0.6735, 0.151, 0.0515], ["Se", 0.3395, 0.8176, 0.9933], ["Se", 0.3404, 0.8177, 0.11], ["W", 0.8394, 0.4845, 0.0522], ["Se", 0.5058, 0.1518, 0.9939], ["Se", 0.5063, 0.1488, 0.1103], ["W", 0.0057, 0.8174, 0.052], ["Se", 0.6716, 0.4831, 0.9942], ["Se", 0.6738, 0.4849, 0.1112], ["W", 0.0062, 0.3178, 0.052], ["Se", 0.673, 0.9842, 0.9926], ["Se", 0.6741, 0.9838, 0.1087], ["O", 0.5203, 0.9848, 0.7695], ["O", 0.3084, 0.3641, 0.3749], ["Si", 0.8818, 0.1037, 0.6779], ["Al", 0.4079, 0.3844, 0.2712], ["O", 0.2047, 0.0808, 0.7751], ["O", 0.8367, 0.1893, 0.3444], ["Si", 0.1589, 0.4138, 0.254], ["Si", 0.117, 0.6616, 0.7386], ["Si", 0.7823, 0.2955, 0.794], ["Si", 0.2807, 0.6635, 0.5658], ["Si", 0.6001, 0.3282, 0.7185], ["O", 0.1943, 0.5773, 0.4621], ["O", 0.3067, 0.2214, 0.2923], ["Al", 0.3198, 0.0213, 0.6364], ["O", 0.7027, 0.8178, 0.4152], ["O", 0.3459, 0.5699, 0.5554], ["O", 0.8714, 0.2368, 0.7701], ["O", 0.6598, 0.2292, 0.2118], ["O", 0.9134, 0.0319, 0.6354], ["O", 0.1332, 0.1157, 0.5533], ["O", 0.1016, 0.6309, 0.8453], ["Si", 0.1026, 0.423, 0.452], ["O", 0.7092, 0.659, 0.7756], ["Si", 0.6434, 0.1503, 0.6437], ["O", 0.6059, 0.5802, 0.5415], ["O", 0.7789, 0.5709, 0.2809], ["O", 0.4675, 0.7066, 0.4635], ["Si", 0.1104, 0.9731, 0.4193], ["Si", 0.8277, 0.7992, 0.3975], ["Si", 0.1714, 0.8477, 0.3325], ["O", 0.5284, 0.4595, 0.3224], ["O", 0.7441, 0.9991, 0.8088], ["Si", 0.7643, 0.6618, 0.5601], ["O", 0.73, 0.3988, 0.4578], ["O", 0.2881, 0.314, 0.813], ["O", 0.3749, 0.3634, 0.5576], ["O", 0.3217, 0.766, 0.5219], ["Si", 0.4024, 0.842, 0.375], ["O", 0.4855, 0.0094, 0.6427], ["O", 0.6798, 0.2294, 0.3971], ["O", 0.6193, 0.475, 0.7075], ["O", 0.3828, 0.7522, 0.805], ["Al", 0.1513, 0.7158, 0.6312], ["O", 0.9645, 0.9445, 0.3999], ["O", 0.9013, 0.3955, 0.5397], ["O", 0.5974, 0.8346, 0.628], ["O", 0.2753, 0.7912, 0.3389], ["Si", 0.6732, 0.4508, 0.3135], ["O", 0.5352, 0.5669, 0.4067], ["O", 0.7656, 0.7417, 0.6066], ["Si", 0.9482, 0.7474, 0.4791], ["Si", 0.6135, 0.0204, 0.8183], ["O", 0.3395, 0.8248, 0.4289], ["O", 0.1603, 0.0931, 0.8668], ["Si", 0.1671, 0.1577, 0.8147], ["O", 0.0851, 0.8882, 0.4675], ["O", 0.7374, 0.1673, 0.5], ["Si", 0.8797, 0.1006, 0.7786], ["O", 0.9077, 0.8275, 0.2594], ["Si", 0.1731, 0.3142, 0.6737], ["O", 0.7999, 0.7444, 0.3442], ["O", 0.4077, 0.1156, 0.2353], ["O", 0.7021, 0.1979, 0.5912], ["O", 0.1801, 0.925, 0.381], ["O", 0.0172, 0.1373, 0.8063], ["Si", 0.9512, 0.5786, 0.8233], ["O", 0.203, 0.1344, 0.4267], ["O", 0.2399, 0.8171, 0.7498], ["O", 0.0734, 0.3528, 0.3022], ["O", 0.8359, 0.6133, 0.8426], ["Al", 0.4662, 0.8444, 0.6515], ["O", 0.7183, 0.7554, 0.8637], ["O", 0.0518, 0.2098, 0.3769], ["O", 0.5234, 0.3789, 0.2312], ["Si", 0.9536, 0.5519, 0.5458], ["Si", 0.2936, 0.1521, 0.7281], ["Al", 0.7778, 0.273, 0.4528], ["O", 0.6183, 0.2601, 0.6704], ["O", 0.1073, 0.6084, 0.5759], ["Si", 0.3898, 0.8388, 0.7601], ["Al", 0.0113, 0.1254, 0.5882], ["Si", 0.6376, 0.7207, 0.6377], ["O", 0.1861, 0.5676, 0.7584], ["O", 0.1771, 0.2595, 0.6197], ["O", 0.4129, 0.7701, 0.7096], ["O", 0.6674, 0.1786, 0.8266], ["O", 0.1925, 0.8718, 0.6151], ["Si", 0.4594, 0.5218, 0.5688], ["Si", 0.2689, 0.2195, 0.5812], ["O", 0.8087, 0.1044, 0.2113], ["O", 0.1801, 0.3416, 0.4523], ["O", 0.1442, 0.0686, 0.226], ["Al", 0.9913, 0.9979, 0.2551], ["Si", 0.4675, 0.429, 0.3781], ["O", 0.4556, 0.5593, 0.7454], ["O", 0.3085, 0.527, 0.8505], ["Si", 0.553, 0.256, 0.2405], ["O", 0.6348, 0.0751, 0.2836], ["O", 0.5459, 0.5087, 0.8414], ["Al", 0.6645, 0.1243, 0.3426], ["Si", 0.5429, 0.7104, 0.4142], ["O", 0.0174, 0.7308, 0.3215], ["O", 0.3172, 0.4614, 0.2586], ["O", 0.3633, 0.3638, 0.9007], ["Si", 0.6077, 0.5983, 0.7314], ["Si", 0.7019, 0.631, 0.8315], ["O", 0.8785, 0.4162, 0.8282], ["O", 0.871, 0.0318, 0.7282], ["Si", 0.8808, 0.723, 0.3008], ["O", 0.0902, 0.295, 0.213], ["O", 0.2388, 0.2506, 0.708], ["Al", 0.3284, 0.5801, 0.7227], ["O", 0.8437, 0.5768, 0.5736], ["O", 0.3184, 0.7287, 0.6184], ["Si", 0.8115, 0.2291, 0.5492], ["Si", 0.9766, 0.2078, 0.3279], ["O", 0.5504, 0.9579, 0.2019], ["O", 0.251, 0.4752, 0.6757], ["O", 0.6192, 0.2975, 0.2955], ["Si", 0.3811, 0.4368, 0.8497], ["O", 0.7427, 0.1117, 0.6715], ["O", 0.9821, 0.6238, 0.7676], ["O", 0.4588, 0.7345, 0.3733], ["Si", 0.6605, 0.3609, 0.4076], ["O", 0.2133, 0.9531, 0.29], ["O", 0.3563, 0.1612, 0.6032], ["Si", 0.2687, 0.0913, 0.2605], ["O", 0.6661, 0.7174, 0.6924], ["O", 0.9921, 0.6392, 0.4978], ["O", 0.013, 0.2572, 0.682], ["O", 0.5363, 0.9432, 0.8657], ["O", 0.5041, 0.3249, 0.4028], ["O", 0.2766, 0.0402, 0.692], ["O", 0.9235, 0.1898, 0.5606], ["O", 0.9637, 0.0869, 0.2955], ["O", 0.1352, 0.5368, 0.2378], ["O", 0.0894, 0.6378, 0.6835], ["O", 0.4529, 0.2399, 0.7419], ["O", 0.8588, 0.7653, 0.5196], ["O", 0.9522, 0.3569, 0.4402], ["O", 0.7159, 0.3446, 0.7546], ["O", 0.8552, 0.7007, 0.4319], ["O", 0.5058, 0.5737, 0.6221], ["Si", 0.3363, 0.725, 0.4686], ["O", 0.5219, 0.9893, 0.3671], ["O", 0.7362, 0.4691, 0.3652], ["Si", 0.6667, 0.0919, 0.2292], ["Al", 0.2341, 0.608, 0.8234], ["Si", 0.1841, 0.2543, 0.4062], ["H", 0.4648, 0.9212, 0.2177], ["H", 0.1729, 0.5745, 0.2076], ["H", 0.1312, 0.2391, 0.209], ["H", 0.8943, 0.1884, 0.2134], ["H", 0.4838, 0.8464, 0.8612], ["H", 0.213, 0.049, 0.8696], ["H", 0.7637, 0.8449, 0.8504], ["H", 0.2835, 0.2754, 0.9022]]}, "structure_after_r2scan": {"lattice_angstrom": [[11.424, 0.0, 0.0], [-5.712, 9.894, 0.0], [0.0, 0.0, 28.476]], "sites_fractional": [["W", 0.1724, 0.5815, 0.0561], ["Se", 0.8396, 0.2477, 0.9973], ["Se", 0.8395, 0.2484, 0.1145], ["W", 0.3388, 0.9145, 0.0559], ["Se", 0.0061, 0.5815, 0.9972], ["Se", 0.0056, 0.5812, 0.1148], ["W", 0.1723, 0.0803, 0.0568], ["Se", 0.8393, 0.7478, 0.9973], ["Se", 0.8392, 0.7478, 0.1148], ["W", 0.3401, 0.4146, 0.0563], ["Se", 0.0062, 0.081, 0.9977], ["Se", 0.0048, 0.0801, 0.115], ["W", 0.5064, 0.7479, 0.0561], ["Se", 0.1729, 0.4144, 0.9977], ["Se", 0.1731, 0.4147, 0.1146], ["W", 0.506, 0.2481, 0.056], ["Se", 0.1722, 0.9148, 0.9974], ["Se", 0.1726, 0.9137, 0.1151], ["W", 0.6726, 0.5815, 0.0561], ["Se", 0.3381, 0.246, 0.9981], ["Se", 0.3395, 0.2478, 0.1152], ["W", 0.8387, 0.9139, 0.056], ["Se", 0.5062, 0.5815, 0.9975], ["Se", 0.5064, 0.5815, 0.1151], ["W", 0.6727, 0.0807, 0.056], ["Se", 0.3394, 0.7478, 0.9973], ["Se", 0.3394, 0.7481, 0.1147], ["W", 0.8396, 0.4148, 0.0559], ["Se", 0.506, 0.0813, 0.9972], ["Se", 0.5053, 0.0813, 0.1139], ["W", 0.006, 0.7479, 0.0561], ["Se", 0.6726, 0.4149, 0.9972], ["Se", 0.6731, 0.4151, 0.1145], ["W", 0.0058, 0.2476, 0.0562], ["Se", 0.6726, 0.9141, 0.9971], ["Se", 0.6729, 0.9143, 0.1147], ["O", 0.5179, 0.0022, 0.7687], ["O", 0.3158, 0.3709, 0.3722], ["Si", 0.8788, 0.1222, 0.6772], ["Al", 0.4083, 0.3896, 0.2661], ["O", 0.2032, 0.1005, 0.7753], ["O", 0.8235, 0.1266, 0.3503], ["Si", 0.1326, 0.3857, 0.2563], ["Si", 0.114, 0.6786, 0.7383], ["Si", 0.7806, 0.3134, 0.7931], ["Si", 0.2775, 0.6796, 0.5661], ["Si", 0.5978, 0.3464, 0.7177], ["O", 0.194, 0.5909, 0.4648], ["O", 0.3335, 0.2319, 0.292], ["Al", 0.3151, 0.0384, 0.6365], ["O", 0.6971, 0.8291, 0.4139], ["O", 0.3402, 0.5833, 0.5566], ["O", 0.8692, 0.2541, 0.7691], ["O", 0.6733, 0.2457, 0.2074], ["O", 0.9089, 0.0507, 0.6341], ["O", 0.1279, 0.1348, 0.5523], ["O", 0.0995, 0.6492, 0.8441], ["Si", 0.1136, 0.4361, 0.4535], ["O", 0.7078, 0.6754, 0.7742], ["Si", 0.6387, 0.1664, 0.6432], ["O", 0.6013, 0.596, 0.54], ["O", 0.7819, 0.6166, 0.275], ["O", 0.4653, 0.7102, 0.4634], ["Si", 0.1095, 0.99, 0.4186], ["Si", 0.8289, 0.8239, 0.3949], ["Si", 0.1746, 0.8651, 0.3308], ["O", 0.5343, 0.4822, 0.3169], ["O", 0.7415, 0.0162, 0.8076], ["Si", 0.7608, 0.6813, 0.5575], ["O", 0.7443, 0.4199, 0.449], ["O", 0.2897, 0.329, 0.8158], ["O", 0.3714, 0.3794, 0.5569], ["O", 0.3272, 0.7833, 0.5226], ["Si", 0.3945, 0.8453, 0.3758], ["O", 0.4814, 0.0261, 0.6425], ["O", 0.7029, 0.2499, 0.3899], ["O", 0.6185, 0.4932, 0.7057], ["O", 0.3798, 0.7682, 0.8042], ["Al", 0.1471, 0.7331, 0.631], ["O", 0.9633, 0.9695, 0.4029], ["O", 0.8932, 0.4137, 0.5412], ["O", 0.5917, 0.8503, 0.627], ["O", 0.2591, 0.789, 0.3438], ["Si", 0.6868, 0.4877, 0.3059], ["O", 0.5375, 0.5753, 0.4037], ["O", 0.762, 0.7641, 0.6032], ["Si", 0.9441, 0.7616, 0.4756], ["Si", 0.6116, 0.0386, 0.8174], ["O", 0.342, 0.8371, 0.4308], ["O", 0.146, 0.1041, 0.8673], ["Si", 0.1652, 0.1743, 0.8162], ["O", 0.0843, 0.9011, 0.466], ["O", 0.7317, 0.1887, 0.4985], ["Si", 0.8787, 0.1185, 0.778], ["O", 0.9111, 0.8764, 0.2535], ["Si", 0.1701, 0.3323, 0.6732], ["O", 0.8081, 0.7831, 0.3404], ["O", 0.4296, 0.1335, 0.2311], ["O", 0.6946, 0.2113, 0.5902], ["O", 0.1742, 0.9429, 0.3783], ["O", 0.017, 0.1566, 0.8049], ["Si", 0.9487, 0.5972, 0.8229], ["O", 0.2082, 0.1499, 0.4281], ["O", 0.237, 0.8342, 0.7492], ["O", 0.0383, 0.3325, 0.3027], ["O", 0.8326, 0.6299, 0.8419], ["Al", 0.4622, 0.8613, 0.6514], ["O", 0.7242, 0.7797, 0.8605], ["O", 0.06, 0.2436, 0.3843], ["O", 0.5209, 0.3924, 0.2229], ["Si", 0.9499, 0.5708, 0.5448], ["Si", 0.2906, 0.1703, 0.7284], ["Al", 0.7846, 0.2898, 0.4496], ["O", 0.6148, 0.2774, 0.6695], ["O", 0.1046, 0.6274, 0.5745], ["Si", 0.3868, 0.8562, 0.7598], ["Al", 0.0067, 0.1454, 0.5872], ["Si", 0.6357, 0.739, 0.6362], ["O", 0.1833, 0.5849, 0.7577], ["O", 0.1729, 0.2779, 0.6189], ["O", 0.4094, 0.7872, 0.7092], ["O", 0.6658, 0.1967, 0.8256], ["O", 0.1887, 0.8892, 0.615], ["Si", 0.4564, 0.5375, 0.5682], ["Si", 0.2635, 0.2364, 0.5807], ["O", 0.8068, 0.1038, 0.2191], ["O", 0.2065, 0.3704, 0.4535], ["O", 0.1683, 0.073, 0.2258], ["Al", 0.0187, 0.0507, 0.2502], ["Si", 0.4762, 0.4414, 0.3723], ["O", 0.4555, 0.5786, 0.7432], ["O", 0.3047, 0.542, 0.8495], ["Si", 0.5677, 0.2811, 0.2338], ["O", 0.6432, 0.1125, 0.2853], ["O", 0.5451, 0.5273, 0.8405], ["Al", 0.6688, 0.1167, 0.3445], ["Si", 0.5391, 0.7155, 0.4132], ["O", 0.0209, 0.7684, 0.3132], ["O", 0.292, 0.4415, 0.2595], ["O", 0.3725, 0.3939, 0.9038], ["Si", 0.6075, 0.6168, 0.7299], ["Si", 0.7011, 0.6501, 0.8304], ["O", 0.877, 0.4346, 0.8268], ["O", 0.8693, 0.0502, 0.7272], ["Si", 0.8865, 0.7703, 0.2938], ["O", 0.0646, 0.2378, 0.2233], ["O", 0.235, 0.2677, 0.7072], ["Al", 0.3257, 0.5977, 0.7225], ["O", 0.8428, 0.6003, 0.5726], ["O", 0.3139, 0.7459, 0.6184], ["Si", 0.8051, 0.2473, 0.5481], ["Si", 0.9766, 0.1932, 0.3346], ["O", 0.5492, 0.9688, 0.2068], ["O", 0.2483, 0.4933, 0.6753], ["O", 0.6426, 0.3414, 0.2855], ["Si", 0.3816, 0.4556, 0.8514], ["O", 0.7388, 0.1289, 0.671], ["O", 0.9789, 0.6414, 0.767], ["O", 0.4481, 0.7354, 0.3738], ["Si", 0.6798, 0.3817, 0.3977], ["O", 0.2578, 0.97, 0.2904], ["O", 0.3497, 0.1774, 0.6032], ["Si", 0.2924, 0.1013, 0.2595], ["O", 0.6679, 0.7361, 0.6905], ["O", 0.9851, 0.6524, 0.4958], ["O", 0.0096, 0.2759, 0.6807], ["O", 0.5352, 0.9626, 0.8648], ["O", 0.5215, 0.3396, 0.3937], ["O", 0.2751, 0.0587, 0.6922], ["O", 0.9186, 0.2092, 0.5593], ["O", 0.0172, 0.0965, 0.3076], ["O", 0.103, 0.4972, 0.2332], ["O", 0.0864, 0.6548, 0.683], ["O", 0.4507, 0.2598, 0.7412], ["O", 0.8515, 0.7791, 0.5153], ["O", 0.961, 0.3633, 0.4454], ["O", 0.7137, 0.3615, 0.7534], ["O", 0.8569, 0.7203, 0.4271], ["O", 0.5056, 0.5899, 0.6213], ["Si", 0.3388, 0.7365, 0.4697], ["O", 0.5166, 0.9914, 0.367], ["O", 0.7521, 0.4965, 0.3573], ["Si", 0.668, 0.1073, 0.2306], ["Al", 0.2313, 0.6249, 0.8235], ["Si", 0.1975, 0.2746, 0.4079], ["H", 0.463, 0.9646, 0.2097], ["H", 0.171, 0.5642, 0.213], ["H", 0.1073, 0.2483, 0.1924], ["H", 0.8865, 0.1868, 0.2096], ["H", 0.481, 0.8658, 0.8618], ["H", 0.2242, 0.1072, 0.8813], ["H", 0.7377, 0.86, 0.8445], ["H", 0.2826, 0.3399, 0.9161]]}, "definitions": "The barrier for holes is the channel's valence edge less the insulator's, and that for electrons is the insulator's conduction edge less the channel's. By our own rule, the glass's valence edge passes over one filled level for every 20 anions, which in oxides usually puts it 0.2 to 0.7 eV under the highest, and with nitrogen can put it further. Its conduction edge passes over up to as many empty levels that are spread over fewer than ten atoms.", "run_times": ["r²SCAN and HSE06 on the channel in our DFT code, 2 runs (3 to 12 atoms): 24 to 45 s each on 16 vCPUs (AMD EPYC, Intel Xeon).", "melt, quench and vibrations of the glass with PET-MAD, 6 runs (116 atoms): 2,184 to 2,346 s each on 4 vCPUs (AMD EPYC).", "r²SCAN relaxation of the glass in our DFT code, 6 runs (116 atoms): 107 to 225 s each on 16 vCPUs (AMD EPYC, Intel Xeon).", "levels of the glass in our DFT code, once with HSE06 and twice with dielectric-dependent PBE0, 6 runs (116 atoms): 189 to 423 s each on 16 vCPUs (AMD EPYC).", "melt and quench of the film with PET-MAD, 16 runs (157 atoms): 2,177 to 3,056 s each on 4 vCPUs (AMD EPYC).", "relaxation of the sheet on the film with PET-MAD and D3, 16 runs (193 atoms): 423 to 910 s each on 4 vCPUs (AMD EPYC).", "r²SCAN+rVV10 relaxation of the stack in our DFT code, 16 runs (193 atoms): 66 to 148 s each on 16 vCPUs (AMD EPYC, Intel Xeon)."]}